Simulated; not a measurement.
{"material": "amorphous Ti₆₀Sc₂₆Si₁₄ oxide", "family": "amorphous high-κ oxides", "design": {"base": "Ti", "second": "Si", "second_percent": 14, "third": "Sc", "third_percent": 26, "fourth": null, "fourth_percent": 0, "nitrogen": 0}, "nominal_atomic_percent": {"O": 65.16, "Sc": 9.06, "Si": 4.88, "Ti": 20.91}, "method": "One cell of this glass, which learned potentials quenched from the melt and DFT then relaxed. One cell's values scatter about the glass's. Springs kept the hot anions from pairing. So fast a quench leaves more disorder than a real glass has, and the composition may really crystallise or unmix. VASP then calculated the cells in r²SCAN+rVV10 at one k-point, without spin. A cell counts as relaxed if no force is over 0.15 eV/Å. A learned potential proposes how the ions follow a strain or a field, and directions in which it slides are pinned. That can leave one cell's modulus a fifth too high. The moduli are Voigt's averages, an upper bound. Neighbours are counted within 1.32 times the cation's usual distance to its three nearest anions, and their means are over the cations. The mean bond length averages each kind of bond's median. The formation energy is from the elements' crystals and molecules, whose runs had their own cutoff and k-meshes, with no correction. The electrons' responses are plain r²SCAN's. The spectrum is of independent electrons on a finer mesh, with the empty bands raised by HSE06's shift. Tauc's line is fitted where α is 30,000 to 200,000 per cm, and no gap is given where it ends well below the cells' lowest transitions. The index is at 633 nm, from ε∞ in a finite field, with that spectrum's dispersion.", "check_against_measurements": {"summary": "Against measurements on dense films and bulk glasses of oxides and oxynitrides, this method's mean error, and its root-mean-square error in a change, were: density 1% low and 5% (45 cases); Young's modulus 18% low and 21% (29 cases); index 1% high and 3% (34 cases); dielectric constant κ 3% low and 37% (76 cases); Tauc gap 13% low and 23% (31 cases, and 1 with no value). Over amorphous materials of all sorts, they were 1% high and 2% for 50 bond lengths, and 1% high and 13% for 53 coordination numbers. No formation energy or thermal conductivity was compared.", "properties": {"density": {"bar": "met", "least_change_taken_as_resolved": "12%"}, "Young's modulus": {"bar": "missed, with an error in a change of 21% (23% among films), against a bar of 11% and 64% for predicting no change", "least_change_taken_as_resolved": "26%"}, "refractive index": {"bar": "missed, with an error in a change of 4.1% among films, against a bar of 3.5% and 19% for predicting no change", "least_change_taken_as_resolved": "7%"}, "dielectric constant κ": {"bar": "missed, with an error in a change of 37% (45% among films), against a bar of 15% and 90% for predicting no change", "least_change_taken_as_resolved": "57%"}, "Tauc gap": {"bar": "missed, with an error in a change of 23%, against a bar of 9% and 39% for predicting no change", "least_change_taken_as_resolved": "26%"}, "mean bond length": {"bar": "missed, with an error in a change of 2.7% among films, against a bar of 2% and 22% for predicting no change", "least_change_taken_as_resolved": "4%"}, "mean coordination number": {"bar": "missed, with an error in a change of 13% (15% among films), against a bar of 10% and 69% for predicting no change", "least_change_taken_as_resolved": "17%"}}}, "atoms_in_the_cell": {"O": 64, "Sc": 8, "Si": 5, "Ti": 21}, "density_g_per_cm3": 3.608, "youngs_modulus_gpa": 117.094, "mean_coordination": 5.382, "mean_bond_length_angstrom": 1.95, "formation_energy_ev_per_atom": -3.353, "static_dielectric_constant": 19.911, "refractive_index": 2.177, "tauc_gap_ev": 4.324, "bulk_modulus_gpa": 98.399, "shear_modulus_gpa": 44.978, "electronic_dielectric_constant": 4.508, "hse06_gap_between_levels_at_gamma_ev": 4.436, "failures": [], "structure_from_the_learned_potential": {"cubic_cell_side_angstrom": 10.527, "positions_angstrom": {"O": [[3.751, 2.594, 9.363], [5.195, 3.911, 7.46], [9.056, 6.428, 3.83], [9.704, 7.897, 1.7], [10.136, 6.551, 8.865], [6.118, 2.867, 3.897], [0.678, 10.321, 2.685], [4.368, 1.535, 2.331], [7.582, 3.551, 9.42], [8.254, 2.485, 1.461], [3.008, 8.464, 5.555], [2.588, 5.625, 6.85], [6.965, 7.632, 2.059], [4.211, 6.612, 1.406], [6.869, 0.032, 6.016], [2.622, 1.625, 7.22], [10.262, 3.325, 0.243], [6.296, 5.704, 4.933], [3.025, 8.901, 2.754], [8.505, 1.04, 9.785], [4.468, 9.318, 7.92], [5.22, 7.941, 10.127], [0.876, 7.822, 4.054], [1.533, 9.172, 0.53], [4.123, 4.129, 2.781], [4.582, 6.848, 7.626], [10.489, 2.543, 2.913], [5.574, 1.356, 8.183], [8.892, 3.881, 4.671], [2.19, 1.822, 0.688], [9.277, 0.205, 7.355], [9.141, 0.66, 4.407], [2.302, 1.479, 3.791], [9.559, 4.803, 2.15], [1.441, 4.9, 3.438], [3.214, 3.751, 5.266], [8.167, 5.429, 6.91], [5.236, 8.419, 3.976], [3.827, 10.061, 0.197], [2.389, 4.359, 0.756], [1.686, 6.917, 1.518], [1.842, 9.943, 8.332], [9.832, 9.312, 9.463], [6.8, 5.114, 2.14], [1.757, 4.29, 8.683], [9.878, 4.257, 8.069], [8.267, 5.998, 0.208], [0.107, 2.384, 6.156], [5.143, 4.439, 10.378], [0.623, 1.722, 8.911], [7.621, 2.625, 6.687], [1.234, 7.661, 7.335], [0.402, 5.319, 5.771], [6.793, 6.292, 8.869], [2.667, 7.583, 9.39], [0.865, 10.387, 5.589], [9.551, 8.399, 6.036], [4.599, 1.444, 5.409], [7.77, 8.736, 4.329], [7.321, 9.459, 8.79], [6.595, 10.224, 2.532], [6.159, 1.984, 0.283], [6.739, 7.743, 6.75], [3.424, 6.485, 4.001]], "Sc": [[3.91, 3.045, 0.931], [3.694, 0.478, 8.837], [6.09, 5.685, 6.947], [2.671, 0.264, 1.828], [8.106, 7.046, 5.487], [6.034, 6.23, 0.391], [3.168, 3.565, 7.396], [6.421, 1.551, 2.365]], "Si": [[9.694, 3.256, 1.732], [8.714, 10.276, 8.822], [3.661, 8.13, 4.06], [7.736, 2.275, 10.415], [6.617, 8.777, 3.19]], "Ti": [[0.85, 8.562, 5.683], [3.247, 7.949, 7.501], [10.115, 4.979, 3.998], [6.12, 1.562, 6.466], [2.34, 5.326, 5.04], [0.984, 8.693, 9.319], [0.766, 5.575, 7.726], [0.802, 8.387, 2.235], [5.574, 3.204, 9.129], [2.742, 5.56, 2.034], [1.324, 2.949, 10.016], [0.415, 1.04, 3.95], [5.852, 4.648, 3.523], [8.518, 6.534, 1.922], [8.601, 5.497, 8.908], [3.87, 2.345, 4.064], [8.559, 10.053, 5.62], [6.045, 8.251, 8.358], [9.105, 3.549, 6.452], [3.534, 8.171, 0.419], [0.887, 1.1, 7.212]]}}, "structure_relaxed_by_dft": {"cubic_cell_side_angstrom": 10.52, "positions_angstrom": {"O": [[3.732, 2.592, 9.354], [5.182, 3.933, 7.465], [9.073, 6.4, 3.838], [9.6, 7.972, 1.735], [10.198, 6.597, 8.899], [6.117, 2.866, 3.883], [0.685, 10.331, 2.616], [4.375, 1.52, 2.334], [7.558, 3.587, 9.429], [8.24, 2.49, 1.466], [2.996, 8.477, 5.537], [2.6, 5.595, 6.849], [6.919, 7.586, 2.107], [4.121, 6.631, 1.339], [6.889, 0.015, 6.036], [2.62, 1.594, 7.206], [10.254, 3.323, 0.233], [6.302, 5.695, 4.919], [2.998, 8.869, 2.737], [8.493, 1.075, 9.769], [4.482, 9.34, 7.904], [5.277, 7.958, 10.103], [0.837, 7.857, 4.058], [1.541, 9.009, 0.506], [4.108, 4.12, 2.776], [4.609, 6.879, 7.577], [10.484, 2.563, 2.912], [5.55, 1.373, 8.171], [8.894, 3.855, 4.698], [2.198, 1.818, 0.717], [9.303, 0.237, 7.351], [9.126, 0.679, 4.373], [2.29, 1.481, 3.789], [9.535, 4.802, 2.155], [1.454, 4.815, 3.486], [3.25, 3.745, 5.273], [8.176, 5.432, 6.908], [5.224, 8.431, 4.001], [3.794, 10.084, 0.17], [2.393, 4.334, 0.747], [1.458, 6.748, 1.644], [1.832, 9.858, 8.288], [9.849, 9.34, 9.467], [6.778, 5.085, 2.106], [1.757, 4.265, 8.672], [9.87, 4.303, 8.117], [8.275, 6.019, 0.22], [0.111, 2.443, 6.241], [5.114, 4.449, 10.359], [0.664, 1.668, 8.944], [7.597, 2.639, 6.716], [1.249, 7.62, 7.307], [0.395, 5.339, 5.787], [6.809, 6.312, 8.857], [2.709, 7.546, 9.342], [0.84, 10.413, 5.557], [9.561, 8.42, 6.077], [4.615, 1.429, 5.388], [7.786, 8.721, 4.34], [7.344, 9.478, 8.759], [6.596, 10.196, 2.523], [6.139, 2.001, 0.292], [6.782, 7.746, 6.732], [3.4, 6.482, 3.982]], "Sc": [[3.931, 3.031, 0.933], [3.647, 0.492, 8.788], [6.094, 5.688, 6.926], [2.69, 0.26, 1.838], [8.173, 7.038, 5.515], [6.021, 6.209, 0.375], [3.163, 3.542, 7.386], [6.433, 1.537, 2.371]], "Si": [[9.684, 3.258, 1.722], [8.731, 10.303, 8.819], [3.649, 8.127, 4.048], [7.718, 2.3, 10.411], [6.613, 8.762, 3.215]], "Ti": [[0.864, 8.587, 5.675], [3.26, 7.976, 7.482], [10.125, 4.929, 4.001], [6.12, 1.544, 6.462], [2.352, 5.314, 5.042], [0.946, 8.591, 9.27], [0.79, 5.582, 7.721], [0.761, 8.351, 2.197], [5.556, 3.205, 9.112], [2.708, 5.543, 2.024], [1.34, 2.936, 10.024], [0.413, 1.015, 3.892], [5.846, 4.64, 3.513], [8.503, 6.543, 1.964], [8.616, 5.544, 8.946], [3.865, 2.339, 4.06], [8.58, 10.056, 5.605], [6.075, 8.266, 8.317], [9.075, 3.583, 6.492], [3.592, 8.198, 0.331], [0.855, 1.105, 7.216]]}}, "run_times": ["melt and quench on the learned potential PET-MAD-S 1.6 (with VASP's single points, to correct its pressure), 6 runs (98 to 103 atoms): 6,003 to 6,558 s each on 4 vCPUs (AMD EPYC).", "r²SCAN+rVV10 relaxation in VASP, 6 runs (98 to 103 atoms): 325 to 3,846 s each on 16 vCPUs (AMD EPYC, Intel Xeon).", "r²SCAN response to a field in VASP, 4 runs (98 to 103 atoms): 1,005 to 1,539 s each on 16 vCPUs (AMD EPYC, Intel Xeon).", "r²SCAN+rVV10 force constants in VASP, 4 runs (98 to 103 atoms): 677 to 1,040 s each on 16 vCPUs (AMD EPYC, Intel Xeon).", "r²SCAN+rVV10 elastic constants in VASP, 6 runs (98 to 103 atoms): 1,227 to 2,166 s each on 16 vCPUs (AMD EPYC, Intel Xeon).", "HSE06 levels in VASP, 4 runs (98 to 103 atoms): 238 to 382 s each on 16 vCPUs (AMD EPYC, Intel Xeon).", "r²SCAN optical spectrum in VASP, 4 runs (98 to 103 atoms): 496 to 656 s each on 16 vCPUs (AMD EPYC, Intel Xeon)."]}